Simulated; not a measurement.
{"formula": "C8H12MnN10O2", "space_group": "Cc", "property": "surface energy and band edges", "of": {"face": "(1 1 0)", "terminations": ["H, with NH at 0.62 Å, 2 H (out of 3 H) at 0.80 Å and CNH3 at 1.07 Å beneath it as cut", "H (out of 3 H), with CH at 0.93 Å beneath it as cut"]}, "method": {"name": "r²SCAN+rVV10 on a slab", "program": "dft"}, "notes": ["The cut isn't flat, but goes round some atoms.", "The slab's two sides differ, so its energy and stress are their means, and any pair of numbers is in the order of the terminations.", "The slab is bare and stoichiometric. A learned potential (PET-OMat) chose its cut.", "The remaining notes are on the crystal's structure and ground state.", "Without a U, the gap in r²SCAN+rVV10 of a compound with moments on an open d shell can be several times too narrow.", "r²SCAN+rVV10 can choose the wrong magnetic order, or give one to a crystal that really has none."], "caution": "Some of these results are doubtful; see the notes after them.", "structure": {"cell": {"a": 9.279, "b": 18.164, "c": 8.326, "beta": 114.25}, "sites": [["Mn", "4a", 0.0005, 0.1328, -0.0015], ["C", "4a", 0.0081, 0.0165, 0.6979], ["C", "4a", 0.0159, 0.442, 0.8331], ["C", "4a", 0.1566, 0.445, 0.7819], ["C", "4a", 0.2856, 0.4909, 0.913], ["C", "4a", 0.2929, 0.2326, 0.2844], ["C", "4a", 0.3386, 0.1778, 0.7339], ["C", "4a", 0.3508, 0.2274, 0.5959], ["C", "4a", 0.4854, 0.1809, 0.907], ["O", "4a", 0.2927, 0.4416, 0.3954], ["O", "4a", 0.3971, 0.2919, 0.6287], ["N", "4a", 0.0619, 0.0521, 0.2105], ["N", "4a", 0.0894, 0.0549, 0.8453], ["N", "4a", 0.1823, 0.0551, 0.3712], ["N", "4a", 0.1993, 0.0074, 0.951], ["N", "4a", 0.2079, 0.2069, 0.1216], ["N", "4a", 0.2255, 0.2573, 0.0126], ["N", "4a", 0.304, 0.1967, 0.4339], ["N", "4a", 0.3169, 0.3093, 0.1052], ["N", "4a", 0.3625, 0.2959, 0.2783], ["N", "4a", 0.3881, 0.4532, 0.0541], ["H", "4a", 0.0112, 0.2624, 0.4527], ["H", "4a", 0.0882, 0.3426, 0.3934], ["H", "4a", 0.0489, 0.4152, 0.9609], ["H", "4a", 0.1212, 0.4707, 0.6529], ["H", "4a", 0.2001, 0.3895, 0.7762], ["H", "4a", 0.2368, 0.1974, 0.7566], ["H", "4a", 0.2639, 0.1424, 0.4184], ["H", "4a", 0.3127, 0.1215, 0.6842], ["H", "4a", 0.3659, 0.3974, 0.0622], ["H", "4a", 0.4186, 0.0884, 0.2344], ["H", "4a", 0.4644, 0.1495, 1.0069], ["H", "4a", 0.4721, 0.0028, 0.3394]], "relaxed_in": "r²SCAN+rVV10", "starting_structure": "a measured one from the Crystallography Open Database", "slab": {"atoms": 198, "thickness_A": 23.0, "surface_cell": {"a": 8.33, "b": 10.2, "gamma": 79.2}}}, "values": {"mean_surface_energy_J_per_m2": null, "ionisation_energy_eV": null, "electron_affinity_eV": null}, "ground_state": {"method": "r²SCAN+rVV10", "program": "dft", "energy_above_hull_meV_per_atom": 203, "magnetic_order": "antiferromagnetic"}, "notes_on_the_results": {"notes": ["As cut, the slab has an electric field inside, from a polar cut or from charge that passes between its sides, and it wasn't relaxed. Another termination of this face needn't have one. Such a field tilts a slab's levels, and makes its energy depend on its thickness. So its figures are unreliable, and none is given as a value.", "The cut breaks 1.2 Mn–N (2.22 Å) bonds per nm², besides 1.2 H···N (1.73 Å) hydrogen bonds, for the two new faces together.", "The remaining notes are on the crystal's structure and ground state.", "Its volume ends 7% smaller than in the measured structure from which it began."], "on_the_method": {"known_error": "None applies, since it gives no value."}}, "run_times": {"this_property": ["The learned potential PET-OMat, first guess at the structure, which DFT may not use (66 atoms): 54 s on 4 vCPUs (AMD EPYC).", "The learned potential PET-OMat, screening and relaxations of candidate slabs, 9 runs: from 6 s (at most 96 atoms) to 17 min (at most 200 atoms, 12 faces) on 16 vCPUs, summing to 43 min.", "r²SCAN+rVV10 single point, 15 runs (spin-polarised): from 24 s (66 atoms, 24 k-points) to 5.4 min (330 atoms, 6 k-points, cell with vacuum) on 16 vCPUs, summing to 29 min.", "r²SCAN+rVV10 relaxation in a fixed cell, 4 runs (4 k-points, spin-polarised, cell with vacuum): from 3.5 min (132 atoms, 20 steps) to 6.2 min (198 atoms, 20 steps) on 16 vCPUs, summing to 19 min.", "r²SCAN+rVV10 single point with band energies, 3 runs (spin-polarised): from 24 s (66 atoms, 20 k-points, bands at 1 k-point) to 7.9 min (198 atoms, 9 k-points, bands at 17 k-points, cell with vacuum) on 16 vCPUs, summing to 13 min.", "HSE06 single point with band energies (66 atoms, 20 k-points, bands at 2 k-points, spin-polarised): 1.8 min on 32 vCPUs (Intel Xeon).", "HSE06 single point, 2 runs (132 atoms, 4 k-points, spin-polarised, cell with vacuum): 3.2 min each on 16 vCPUs (AMD EPYC).", "Together these used 30 vCPU-hours.", "These runs were for 6 cuts of its faces together."]}}